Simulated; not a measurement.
{"material": "amorphous SiO₂/largely crystalline HfO₂ with an oxide layer of 75% Ga and 25% Eu", "family": "dipole layers between amorphous silica and largely crystalline hafnia", "design": {"dopant": "Eu", "codopant": "Ga", "share": 75}, "added_cations_1e14_per_cm2": {"Eu": 1.81, "Ga": 5.44}, "method": "Learned potentials made this structure. NEP89 quenched the two films, and PET-MAD relaxed them, and then, with every mass set to 25 u, melted the middle of the stack at 5000 K, held it at 3200 K for 4.5 ps, cooled it to 1400 K in 9 ps and then to 100 K, and relaxed it. r²SCAN in VASP at 420 eV (PAW, Γ point, dipole correction) then relaxed it for up to 12 steps, towards 0.12 eV/Å. Atoms tagged 0 stayed where the potentials put them, and those tagged 2 moved as one body. A threshold shift is the vacuum step of a blank, which is the same stack with a layer of HfO₂, less this stack's. The learned potential is poor for open 4f shells, so it melted Y in place of Eu, and only the DFT relaxation tells the two apart. There Eu is trivalent, with its 4f electrons held in the core, so their levels are left out of the gap. Our DFT code has no PAW file of Eu, Gd or Yb with 4f in the core, so VASP calculated these cells. The undoped ones are our DFT code's.", "check_against_measurements": "This method missed its check: for six elements, differences between mean shifts were 0.32 V off, where 0.25 was allowed and predicting no change gives 0.44. That supports a large change's direction, and not its size. The other quantities are unchecked. No measured shift was compared for Eu. No measured shift was compared for Ga.", "limits": "There is no silicon channel, gate metal or fixed charge, and the layer was put at the interface by hand. The potentials have no explicit long-range electrostatics. PET-MAD's energies favour large dipoles more than r²SCAN's do, so it probably exaggerates differences between layers. The slab's free faces can set its gap. The melt's height is fixed by an assumed volume for each oxide, which the added thickness mostly repeats.", "note": "This is one small glass. Its step scatters from glass to glass by 0.6 to 1.2 V, depending on the layer, so only the mean of many is a prediction. A state's shares are of its weight inside VASP's PAW spheres, and another division would give other shares.", "zero_of_the_shifts": "The blank only adds HfO₂ to HfO₂, which should shift nothing, yet its vacuum step lies 0.26 ± 0.05 V from that of the stack with no layer, for an unknown cause. So the zero of these shifts is unsure by about that much, and those from the blank were mostly more negative than the measured ones. This layer's mean shift is negative from the blank and positive from the stack with no layer, so the calculation doesn't show which way it moves a threshold.", "threshold_shift_of_all_cells_V": {"mean": -0.096, "standard_error": 0.076, "cells": 128, "mean_from_the_stack_with_no_layer": 0.169}, "r2SCAN": {"vacuum_step_hafnia_less_silica_eV": -1.203, "slab_gap_eV": 3.636, "highest_filled_state_shares": {"O": 0.91, "Si": 0.01, "Hf": 0.0, "Ga": 0.08, "Eu": 0.0}, "lowest_empty_state_shares": {"O": 0.4, "Si": 0.04, "Hf": 0.12, "Ga": 0.32, "Eu": 0.12}, "threshold_shift_V": -0.162, "largest_force_left_eV_per_angstrom": 0.149, "dopants": {"Eu": {"effective_coordination_number": 4.68, "oxygen_bond_angstrom": 2.323, "share_of_its_oxygens_on_Si": 0.44, "share_of_its_oxygens_on_Hf": 0.33}, "Ga": {"effective_coordination_number": 4.23, "oxygen_bond_angstrom": 1.891, "share_of_its_oxygens_on_Si": 0.26, "share_of_its_oxygens_on_Hf": 0.53}}, "Si_O_Si_bridges": 43, "oxygens_on_one_Si": 10, "O_O_bonds": 0}, "structure_from_the_learned_potentials": {"cell_angstrom": [10.5, 10.5, 29.0], "elements": "O O O O O Si Si O Si Si Si Si O O O O O O Si O O O Si O Si Si O Si Si O O O O O O Si O O O O Si O O O O Si Si Si O O O Si Si Si O O O O O O O Si O O O Si O O Si Si O O Hf O O O Hf Hf O O O O Hf O O Hf O O Hf O Hf O O O Hf O O O O O Hf Hf O O O O O O O Hf O O O O O O O Hf Hf Hf Hf O O O O O Hf O O Hf Hf O O Hf Hf O O Hf Hf O Hf Hf O O O O Ga O O Ga Ga O O O Ga Ga Eu O Eu O O Ga O O", "tags": "00011101110100101100001110110011101000110001010010101100001001111000111112211211212111211122221112222112222221121112112221112222221211211211122111111111111111111111", "positions_angstrom": [[0.65, 7.372, 8.757], [7.923, 1.244, 8.986], [8.606, 9.774, 5.973], [1.704, 2.6, 13.592], [3.285, 9.55, 10.373], [7.206, 7.216, 10.081], [7.054, 9.508, 6.416], [6.728, 5.958, 11.086], [8.217, 2.81, 9.304], [6.72, 4.34, 11.352], [3.577, 5.791, 7.348], [4.479, 8.497, 10.895], [9.646, 9.429, 8.281], [1.666, 3.479, 5.421], [8.738, 7.832, 10.276], [0.365, 2.667, 7.519], [10.387, 4.41, 12.556], [3.911, 7.026, 10.65], [6.63, 6.561, 7.151], [2.725, 1.775, 7.043], [2.504, 6.864, 6.749], [7.392, 6.573, 8.596], [2.375, 1.35, 12.781], [1.482, 0.791, 11.566], [5.664, 9.815, 13.511], [6.426, 0.661, 8.723], [5.671, 0.95, 10.207], [9.413, 3.283, 11.983], [10.016, 9.482, 6.713], [9.395, 3.806, 5.648], [9.437, 2.952, 10.389], [6.976, 3.577, 9.98], [6.023, 8.356, 10.248], [0.58, 0.2, 6.53], [6.093, 0.763, 12.825], [1.262, 1.297, 7.532], [8.175, 3.65, 7.961], [7.003, 2.709, 5.722], [5.615, 3.289, 11.937], [2.836, 4.755, 11.532], [0.353, 3.848, 6.372], [1.536, 0.612, 8.961], [5.041, 6.431, 7.44], [3.776, 1.628, 12.045], [3.737, 4.37, 6.602], [3.295, 10.453, 15.313], [5.783, 1.675, 6.031], [3.136, 2.977, 6.037], [7.094, 9.176, 13.987], [4.432, 2.27, 5.304], [2.542, 0.2, 13.891], [7.929, 3.869, 6.375], [2.726, 5.923, 10.381], [1.771, 10.265, 10.334], [6.676, 9.743, 7.989], [6.801, 7.912, 6.246], [5.627, 1.62, 7.666], [6.175, 0.134, 5.59], [2.353, 9.401, 16.107], [0.434, 5.36, 6.989], [0.163, 8.031, 6.296], [10.098, 8.396, 9.489], [0.532, 9.23, 10.51], [7.984, 4.115, 12.378], [4.815, 8.932, 12.439], [0.928, 6.899, 7.202], [2.892, 5.455, 8.78], [7.207, 5.324, 6.264], [5.327, 1.684, 11.67], [1.189, 3.008, 15.09], [1.306, 6.562, 10.904], [0.241, 4.363, 15.238], [10.355, 2.458, 18.269], [1.643, 0.035, 21.683], [10.388, 8.14, 23.693], [4.462, 9.094, 18.56], [3.435, 7.499, 18.183], [3.391, 1.452, 22.166], [6.482, 7.65, 16.512], [10.213, 9.162, 19.913], [6.892, 0.082, 23.638], [10.251, 9.661, 14.78], [10.389, 6.7, 22.169], [1.667, 6.018, 17.974], [6.949, 6.437, 20.087], [8.7, 5.146, 19.499], [5.139, 7.815, 21.879], [10.45, 6.384, 20.006], [1.486, 10.343, 19.618], [5.366, 1.669, 18.038], [5.14, 9.288, 23.268], [8.651, 5.286, 21.684], [3.39, 0.082, 23.639], [8.637, 7.812, 21.882], [3.67, 2.836, 17.412], [3.683, 3.894, 19.338], [7.701, 2.683, 15.553], [6.886, 8.141, 23.696], [5.14, 2.566, 21.876], [6.891, 5.331, 23.638], [5.14, 4.037, 23.267], [1.731, 4.813, 19.58], [1.325, 6.589, 13.971], [10.393, 5.331, 23.643], [3.39, 5.333, 23.641], [3.391, 8.142, 23.694], [8.651, 0.035, 21.684], [1.642, 5.285, 21.684], [10.392, 0.08, 23.641], [1.744, 5.792, 15.858], [10.366, 1.261, 20.005], [8.64, 2.563, 21.881], [1.818, 8.585, 18.704], [1.706, 3.263, 18.131], [10.383, 3.886, 19.768], [1.639, 7.813, 21.882], [6.574, 5.74, 14.817], [10.436, 7.708, 18.364], [3.388, 6.702, 22.168], [6.888, 6.702, 22.169], [1.64, 9.288, 23.269], [3.377, 6.44, 19.978], [6.976, 1.101, 20.118], [2.527, 3.78, 15.779], [5.145, 0.039, 21.683], [10.392, 2.891, 23.69], [8.64, 9.286, 23.268], [6.888, 2.892, 23.692], [1.643, 2.563, 21.879], [1.642, 4.037, 23.268], [8.637, 10.408, 19.46], [3.392, 2.891, 23.693], [3.334, 0.86, 19.958], [5.284, 5.052, 19.662], [6.889, 1.453, 22.168], [6.907, 3.947, 19.288], [8.89, 3.922, 17.726], [8.644, 4.037, 23.268], [5.245, 0.182, 19.466], [8.538, 1.341, 17.944], [7.116, 2.783, 17.509], [10.392, 1.45, 22.167], [5.141, 5.288, 21.682], [1.066, 0.723, 17.883], [9.319, 2.026, 12.977], [4.79, 9.96, 14.875], [10.462, 7.835, 14.604], [8.922, 6.874, 14.367], [0.234, 1.831, 15.74], [1.332, 5.507, 12.389], [5.425, 5.89, 16.284], [5.297, 4.053, 16.938], [5.304, 6.423, 18.2], [3.623, 6.511, 16.24], [0.619, 10.083, 16.455], [6.922, 7.584, 18.354], [8.532, 4.608, 14.58], [9.642, 9.38, 17.478], [8.816, 0.919, 14.655], [8.614, 6.71, 18.173], [0.434, 7.288, 16.324], [7.294, 7.552, 14.887], [7.024, 9.255, 19.102], [3.397, 1.321, 16.164]]}, "structure_after_r2SCAN": {"cell_angstrom": [10.5, 10.5, 29.0], "elements": "O O O O O Si Si O Si Si Si Si O O O O O O Si O O O Si O Si Si O Si Si O O O O O O Si O O O O Si O O O O Si Si Si O O O Si Si Si O O O O O O O Si O O O Si O O Si Si O O Hf O O O Hf Hf O O O O Hf O O Hf O O Hf O Hf O O O Hf O O O O O Hf Hf O O O O O O O Hf O O O O O O O Hf Hf Hf Hf O O O O O Hf O O Hf Hf O O Hf Hf O O Hf Hf O Hf Hf O O O O Ga O O Ga Ga O O O Ga Ga Eu O Eu O O Ga O O", "tags": "00011101110100101100001110110011101000110001010010101100001001111000111112211211212111211122221112222112222221121112112221112222221211211211122111111111111111111111", "positions_angstrom": [[0.65, 7.372, 8.757], [7.923, 1.244, 8.986], [8.606, 9.774, 5.973], [1.957, 2.414, 13.575], [3.33, 9.497, 10.299], [7.254, 7.168, 10.097], [7.054, 9.508, 6.416], [6.85, 5.917, 11.145], [8.251, 2.797, 9.288], [6.864, 4.288, 11.425], [3.577, 5.791, 7.348], [4.52, 8.448, 10.829], [9.646, 9.429, 8.281], [1.666, 3.479, 5.421], [8.772, 7.816, 10.283], [0.365, 2.667, 7.519], [10.602, 4.123, 12.562], [3.937, 6.985, 10.621], [6.63, 6.561, 7.151], [2.725, 1.775, 7.043], [2.504, 6.864, 6.749], [7.392, 6.573, 8.596], [2.574, 1.167, 12.757], [1.625, 0.745, 11.536], [5.887, 9.631, 13.386], [6.426, 0.661, 8.723], [5.731, 0.902, 10.213], [9.552, 3.121, 11.905], [10.016, 9.482, 6.713], [9.395, 3.806, 5.648], [9.531, 2.896, 10.299], [7.04, 3.562, 10.017], [6.06, 8.291, 10.198], [0.58, 0.2, 6.53], [6.339, 0.604, 12.768], [1.262, 1.297, 7.532], [8.175, 3.65, 7.961], [7.003, 2.709, 5.722], [5.809, 3.191, 12.042], [3.011, 4.64, 11.437], [0.353, 3.848, 6.372], [1.536, 0.612, 8.961], [5.041, 6.431, 7.44], [3.978, 1.497, 12.081], [3.737, 4.37, 6.602], [3.542, 10.151, 15.162], [5.783, 1.675, 6.031], [3.136, 2.977, 6.037], [7.324, 8.922, 13.764], [4.432, 2.27, 5.304], [2.747, -0.072, 13.764], [7.929, 3.869, 6.375], [2.788, 5.858, 10.362], [1.824, 10.226, 10.294], [6.676, 9.743, 7.989], [6.801, 7.912, 6.246], [5.627, 1.62, 7.666], [6.175, 0.134, 5.59], [2.716, 8.983, 15.893], [0.434, 5.36, 6.989], [0.163, 8.031, 6.296], [10.107, 8.398, 9.488], [0.569, 9.211, 10.504], [8.195, 4.019, 12.343], [4.907, 8.857, 12.358], [0.928, 6.899, 7.202], [2.892, 5.455, 8.78], [7.207, 5.324, 6.264], [5.513, 1.602, 11.705], [1.526, 2.871, 15.065], [1.337, 6.393, 10.886], [0.656, 4.278, 15.15], [10.715, 1.992, 17.907], [2.069, -0.499, 21.391], [10.814, 7.606, 23.401], [4.853, 8.692, 18.331], [3.845, 7.103, 18.004], [3.816, 0.918, 21.874], [6.908, 7.333, 16.296], [10.658, 8.69, 19.711], [7.318, -0.452, 23.346], [10.499, 9.345, 14.647], [10.814, 6.166, 21.877], [2.03, 5.629, 17.738], [7.364, 5.948, 19.815], [9.074, 4.65, 19.22], [5.565, 7.281, 21.587], [10.868, 5.871, 19.762], [1.905, 9.939, 19.335], [5.691, 1.245, 17.802], [5.566, 8.754, 22.976], [9.077, 4.752, 21.392], [3.816, -0.451, 23.347], [9.063, 7.278, 21.59], [4.04, 2.486, 17.223], [4.047, 3.487, 19.112], [7.868, 2.229, 15.405], [7.312, 7.607, 23.404], [5.565, 2.032, 21.584], [7.317, 4.797, 23.346], [5.566, 3.504, 22.974], [2.072, 4.345, 19.307], [1.674, 6.418, 13.81], [10.819, 4.798, 23.351], [3.816, 4.799, 23.349], [3.817, 7.608, 23.402], [9.077, -0.499, 21.392], [2.068, 4.751, 21.392], [10.818, -0.454, 23.349], [2.157, 5.618, 15.667], [10.782, 0.783, 19.719], [9.066, 2.03, 21.589], [2.214, 8.177, 18.455], [2.091, 2.765, 17.933], [10.731, 3.422, 19.417], [2.065, 7.279, 21.59], [6.872, 5.417, 14.582], [10.829, 7.26, 18.24], [3.814, 6.169, 21.876], [7.313, 6.168, 21.877], [2.066, 8.754, 22.976], [3.799, 5.988, 19.724], [7.404, 0.664, 19.808], [2.917, 3.591, 15.688], [5.571, -0.495, 21.391], [10.818, 2.357, 23.398], [9.066, 8.753, 22.976], [7.314, 2.358, 23.4], [2.069, 2.029, 21.587], [2.068, 3.503, 22.976], [9.072, 9.924, 19.181], [3.818, 2.357, 23.401], [3.74, 0.418, 19.698], [5.683, 4.61, 19.355], [7.315, 0.92, 21.876], [7.306, 3.471, 19.109], [9.187, 3.51, 17.398], [9.069, 3.503, 22.976], [5.66, -0.259, 19.223], [8.919, 0.885, 17.666], [7.455, 2.284, 17.379], [10.817, 0.916, 21.874], [5.567, 4.754, 21.39], [1.343, 0.217, 17.572], [9.432, 1.824, 12.842], [5.08, 9.752, 14.778], [10.738, 7.522, 14.394], [9.222, 6.559, 14.155], [0.476, 1.81, 15.712], [1.481, 5.267, 12.325], [5.797, 5.546, 16.088], [5.687, 3.724, 16.85], [5.723, 6.07, 17.98], [4.033, 6.238, 16.049], [0.913, 9.414, 16.313], [7.368, 7.171, 18.123], [8.869, 4.21, 14.654], [9.868, 8.889, 17.387], [8.922, 0.512, 14.428], [9.039, 6.238, 17.936], [0.828, 7.122, 16.157], [7.583, 7.236, 14.618], [7.407, 8.812, 18.93], [3.603, 1.023, 15.999]]}, "run_times": ["melt and quench of 2 cells with the learned potential PET-MAD, 64 runs (164 atoms): 3,142 to 5,667 s each on 4 vCPUs (AMD EPYC).", "r²SCAN relaxation in VASP, 128 runs (164 atoms): 1,102 to 7,473 s each on 16 vCPUs (AMD EPYC, Intel Xeon).", "HSE06 single point in VASP, 4 runs (164 atoms): 1,458 to 1,995 s each on 16 vCPUs (AMD EPYC, Intel Xeon)."]}